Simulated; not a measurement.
{"material": "amorphous As₄₀Ge₂₀Te₄₀", "family": "selector and phase-change alloys", "design": {"base": "Ge", "second": "Te", "second_percent": 40, "third": "As", "third_percent": 40, "fourth": null, "fourth_percent": 0}, "nominal_atomic_percent": {"As": 40.0, "Ge": 20.0, "Te": 40.0}, "method": "One cell of this glass, which learned potentials quenched from the melt and DFT then relaxed. One cell's values scatter about the glass's. The melts were cooled under a load, which was chosen to bring six trial glasses near their measured densities. So fast a quench leaves more disorder than a real glass has, and the composition may really crystallise or unmix. VASP then calculated the cells in r²SCAN+rVV10 at one k-point, without spin. A cell counts as relaxed if no force is over 0.15 eV/Å. A learned potential proposes how the ions follow a strain or a field, and directions in which it slides are pinned. That can leave one cell's modulus a fifth too high. The moduli are Voigt's averages, an upper bound. Neighbours are counted within 0.4 Å of the sum of their covalent radii but not across four-membered rings, and their means are over the atoms. The mean bond length averages each kind of bond's median. The formation energy is from the elements' crystals and molecules, whose runs had their own cutoff and k-meshes, with no correction. The electrons' responses are plain r²SCAN's. The spectrum is of independent electrons on a finer mesh, with the empty bands raised by HSE06's shift. Tauc's line is fitted where α is 100,000 to 400,000 per cm. The index is at 1550 nm, from that spectrum alone. The index leaves out the defects' absorption, below the Tauc gap or under 0.25 eV in r²SCAN. A nearly gapless cell's index can be a fifth from the others'.", "check_against_measurements": {"summary": "Against measurements on chalcogenide films and glasses, this method's mean error, and its root-mean-square error in a change, were: density 3% low and 4% (32 cases, and 1 with no value); Young's modulus 14% low and 20% (32 cases); index 7% high and 11% (18 cases); dielectric constant κ 4% high and 24% (8 cases, and 2 with no value); Tauc gap 22% low and 29% (27 cases). Over amorphous materials of all sorts, they were 1% high and 2% for 50 bond lengths, and 1% high and 13% for 53 coordination numbers. Between like materials the Tauc gap did no better than predicting no change. There were too few cases to judge dielectric constant κ. No formation energy or thermal conductivity was compared.", "properties": {"density": {"bar": "met", "least_change_taken_as_resolved": "10%"}, "Young's modulus": {"bar": "missed, with an error in a change of 20%, against a bar of 13% and 44% for predicting no change", "least_change_taken_as_resolved": "22%"}, "refractive index": {"bar": "missed, with an error in a change of 11%, against a bar of 3.5% and 22% for predicting no change", "least_change_taken_as_resolved": "13%"}, "mean bond length": {"bar": "missed, with an error in a change of 2.7% among films, against a bar of 2% and 22% for predicting no change", "least_change_taken_as_resolved": "4%"}, "mean coordination number": {"bar": "missed, with an error in a change of 13% (15% among films), against a bar of 10% and 69% for predicting no change", "least_change_taken_as_resolved": "17%"}}, "failed": {"Tauc gap, between like materials": "an error in a change of 29%, against a bar of 9% and 24% for predicting no change"}}, "atoms_in_the_cell": {"As": 40, "Ge": 20, "Te": 40}, "density_g_per_cm3": 5.102, "youngs_modulus_gpa": 20.886, "mean_coordination": 2.82, "mean_bond_length_angstrom": 2.57, "formation_energy_ev_per_atom": 0.077, "bulk_modulus_gpa": 16.808, "shear_modulus_gpa": 8.077, "failures": [], "structure_from_the_learned_potential": {"cubic_cell_side_angstrom": 14.611, "positions_angstrom": {"As": [[8.463, 2.109, 4.676], [8.665, 11.434, 10.025], [9.986, 3.886, 2.091], [9.746, 9.281, 9.455], [5.44, 8.413, 1.165], [3.097, 1.256, 1.938], [13.685, 1.549, 7.376], [13.331, 8.696, 5.066], [8.306, 14.382, 3.897], [13.605, 8.992, 9.037], [7.141, 5.393, 3.63], [1.625, 8.153, 11.435], [0.228, 4.83, 9.084], [11.602, 14.604, 2.415], [2.318, 10.448, 10.842], [10.787, 2.401, 5.555], [5.326, 10.836, 1.461], [14.283, 8.617, 12.893], [1.311, 1.9, 8.458], [10.555, 12.692, 11.006], [5.345, 8.043, 11.348], [0.033, 13.966, 14.576], [8.704, 5.066, 7.858], [0.041, 10.998, 10.149], [7.079, 7.474, 13.036], [12.812, 2.002, 9.622], [12.928, 7.717, 11.003], [9.281, 14.564, 1.613], [13.974, 6.511, 6.05], [7.444, 13.098, 14.506], [6.187, 4.807, 1.414], [7.684, 11.559, 1.824], [3.952, 14.346, 0.17], [1.804, 14.17, 9.221], [12.447, 4.406, 9.213], [11.242, 10.536, 7.879], [8.117, 9.723, 12.79], [14.022, 11.024, 12.501], [10.81, 8.76, 11.636], [8.203, 2.92, 13.002]], "Ge": [[6.265, 6.189, 9.932], [6.688, 3.821, 7.162], [3.055, 9.728, 8.594], [0.421, 7.105, 8.22], [11.599, 2.344, 3.179], [14.065, 13.534, 10.109], [11.58, 10.944, 12.399], [0.688, 0.62, 1.992], [13.313, 3.397, 14.274], [8.75, 2.208, 0.752], [10.4, 2.517, 11.964], [2.658, 13.028, 7.204], [2.411, 3.501, 0.349], [3.231, 0.967, 12.781], [3.646, 8.082, 2.913], [7.02, 7.771, 2.917], [2.277, 14.494, 5.294], [9.287, 13.704, 12.852], [0.46, 6.628, 2.231], [8.941, 9.967, 0.502]], "Te": [[1.55, 4.456, 11.294], [2.164, 12.486, 0.073], [5.56, 10.395, 8.489], [6.35, 2.207, 1.767], [11.272, 11.134, 0.372], [10.684, 13.496, 4.645], [7.084, 9.533, 4.833], [10.865, 8.777, 5.956], [5.25, 3.847, 9.346], [9.333, 7.754, 1.783], [8.506, 6.093, 11.278], [3.041, 7.209, 8.092], [0.6, 5.363, 13.956], [9.058, 12.063, 7.482], [3.655, 5.165, 2.059], [14.105, 3.005, 2.461], [6.076, 11.364, 12.927], [2.685, 2.239, 6.275], [1.56, 8.942, 1.505], [10.372, 5.038, 5.794], [4.074, 14.428, 10.575], [7.391, 0.716, 11.858], [1.558, 6.327, 4.68], [5.164, 4.702, 5.189], [10.223, 1.577, 9.539], [4.21, 14.098, 3.656], [11.394, 0.62, 13.512], [0.622, 1.204, 12.761], [13.418, 13.556, 7.505], [3.497, 7.746, 13.211], [1.611, 10.748, 6.689], [5.266, 12.936, 7.366], [11.397, 5.177, 0.346], [4.266, 3.327, 13.062], [7.344, 1.321, 6.9], [7.148, 7.228, 7.66], [12.632, 7.375, 2.896], [0.04, 13.86, 4.108], [4.662, 10.575, 4.119], [11.935, 4.649, 11.81]]}}, "structure_relaxed_by_dft": {"cubic_cell_side_angstrom": 14.596, "positions_angstrom": {"As": [[8.482, 1.955, 4.682], [8.698, 11.656, 9.957], [9.984, 3.85, 2.229], [9.673, 9.474, 9.319], [5.214, 8.388, 1.392], [3.088, 1.218, 1.833], [13.668, 1.601, 7.323], [13.373, 8.75, 4.932], [8.329, 14.189, 3.906], [13.575, 9.064, 8.914], [7.24, 5.394, 3.673], [1.498, 7.929, 11.304], [0.246, 4.821, 8.994], [11.608, 14.534, 2.302], [2.29, 10.254, 10.845], [10.798, 2.124, 5.635], [5.287, 10.84, 1.533], [14.126, 8.462, 12.76], [1.361, 1.991, 8.314], [10.615, 12.815, 10.989], [5.198, 8.036, 11.165], [14.582, 14.061, 14.373], [8.774, 4.845, 8.04], [0.068, 10.971, 10.13], [6.893, 7.701, 13.009], [12.752, 2.075, 9.572], [12.802, 7.717, 10.798], [9.258, 14.503, 1.601], [13.789, 6.574, 6.017], [7.398, 13.139, 14.502], [6.22, 4.784, 1.493], [7.668, 11.541, 1.775], [3.938, 14.39, 14.592], [1.887, 14.268, 9.123], [12.412, 4.473, 9.232], [11.244, 10.648, 7.757], [7.988, 9.894, 12.582], [13.985, 10.888, 12.458], [10.699, 8.794, 11.467], [8.128, 2.962, 13.062]], "Ge": [[6.271, 6.094, 9.98], [6.73, 3.698, 7.256], [3.11, 9.639, 8.599], [0.459, 7.119, 8.119], [11.583, 2.228, 3.247], [14.208, 13.537, 10.095], [11.534, 10.947, 12.299], [0.693, 0.507, 1.921], [13.344, 3.35, 14.555], [8.764, 2.204, 0.822], [10.358, 2.621, 12.015], [2.81, 13.013, 7.19], [2.485, 3.531, 0.481], [3.234, 1.15, 12.66], [3.598, 8.208, 3.348], [6.991, 7.768, 2.943], [2.356, 14.344, 5.19], [9.294, 13.738, 12.879], [0.332, 6.762, 2.303], [8.866, 10.004, 0.322]], "Te": [[1.513, 4.481, 11.191], [2.098, 12.568, 14.361], [5.56, 10.452, 8.907], [6.357, 2.197, 1.882], [11.245, 11.064, 0.298], [10.752, 13.327, 4.525], [7.271, 9.536, 4.855], [10.901, 8.816, 5.889], [5.275, 3.722, 9.433], [9.066, 7.634, 1.335], [8.375, 6.058, 11.553], [3.103, 7.165, 7.913], [0.524, 5.439, 14.412], [9.187, 12.374, 7.444], [3.716, 5.237, 2.139], [14.135, 2.861, 2.684], [5.967, 11.523, 12.875], [2.603, 2.18, 6.015], [1.471, 9.071, 1.886], [10.409, 4.781, 5.939], [4.136, 0.015, 10.459], [7.415, 0.767, 11.834], [1.245, 5.753, 4.63], [5.283, 4.704, 5.287], [10.145, 1.634, 9.581], [4.272, 13.978, 3.526], [11.357, 0.722, 13.592], [0.646, 1.516, 12.706], [13.471, 13.591, 7.515], [3.438, 7.545, 13.025], [1.728, 10.74, 6.695], [5.423, 12.777, 7.363], [11.397, 5.145, 0.476], [4.256, 3.513, 13.104], [7.275, 1.183, 6.874], [7.347, 7.069, 7.764], [12.433, 7.35, 2.853], [0.185, 13.517, 3.941], [4.82, 10.71, 4.187], [11.98, 4.687, 11.854]]}}, "run_times": ["melt and quench on a learned NEP in LAMMPS, and an anneal on PET-MAD-S 1.6, 6 runs (100 atoms): 776 to 1,273 s each on 4 vCPUs (AMD EPYC, Intel Xeon).", "r²SCAN+rVV10 relaxation in VASP, 6 runs (100 atoms): 326 to 850 s each on 16 vCPUs (AMD EPYC, Intel Xeon).", "r²SCAN response to a field in VASP, 4 runs (100 atoms): 1,393 to 4,771 s each on 16 vCPUs (AMD EPYC, Intel Xeon).", "r²SCAN+rVV10 force constants in VASP, 4 runs (100 atoms): 413 to 790 s each on 16 vCPUs (AMD EPYC).", "r²SCAN+rVV10 elastic constants in VASP, 6 runs (100 atoms): 723 to 913 s each on 16 vCPUs (AMD EPYC, Intel Xeon).", "HSE06 levels in VASP, 4 runs (100 atoms): 193 to 271 s each on 16 vCPUs (AMD EPYC).", "r²SCAN optical spectrum in VASP, 4 runs (100 atoms): 346 to 412 s each on 16 vCPUs (AMD EPYC, Intel Xeon)."]}